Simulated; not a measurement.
{"property": "core-level binding energies and their shifts (XPS)", "surface": "hydroxylated monoclinic HfO₂(-111), with 2.3 terminal OH and 2.3 bridging OH per nm²", "species": "NH3 (ammonia), adsorbed whole. Its N is bonded to 1 Hf of the surface. It donates 1 hydrogen bond.", "structure_from": "r²SCAN+rVV10 in our DFT code relaxed it, after a search with a learned potential. It's the lowest structure found in which the adsorbate stays whole, and its reactions, which may lead lower, weren't searched for. In that functional it lies at -1.47 eV from the clean slab and the free adsorbate.", "series": ["Core levels after adsorption of the hydrides of C, N, O and F on hydroxylated monoclinic HfO₂(-111), with 2.3 terminal OH and 2.3 bridging OH per nm², changing the element", "Core levels after adsorption of the hydrides of group 15 on hydroxylated monoclinic HfO₂(-111), with 2.3 terminal OH and 2.3 bridging OH per nm², changing the element", "Core levels after adsorption of ammonia and the methylamines on hydroxylated monoclinic HfO₂(-111), with 2.3 terminal OH and 2.3 bridging OH per nm², changing the number of methyl groups", "Core levels after adsorption of ammonia and the primary amines, RNH2, on hydroxylated monoclinic HfO₂(-111), with 2.3 terminal OH and 2.3 bridging OH per nm², changing the group R", "Core levels after adsorption of NHx on hydroxylated monoclinic HfO₂(-111), with 2.3 terminal OH and 2.3 bridging OH per nm², changing the number of H", "Core levels after adsorption of NH3 on hydroxylated crystalline oxides, changing the oxide", "Core levels after adsorption of NH3 on hydroxylated HfO₂, changing its form and face", "Core levels after adsorption of NH3 on the metals, nitrides and oxides that meet in selective deposition, changing the surface", "Core levels after adsorption of NH3 on monoclinic HfO₂(-111), changing how the surface is ended"], "slab": "The slab was cut from the bulk crystal, with 3 trilayers, of which the lowest is held. Water was split on it, at places that were sought with the learned potential PET-MAD and ranked in r²SCAN+rVV10. Its back has the same ending, which is held too. Here its cell has 15 H, 78 O, 36 Hf and N in all, on 1.31 nm², which makes 0.76 of the added species per nm². A terminal OH can lean over to bridge two Hf at almost no change of energy, so an adsorbate can move it. On the like face of ZrO₂ every OH is bridging.", "definition": "A binding energy is the energy that takes one electron out of that atom's core shell, with the other electrons relaxed and the nuclei held, as in the main line of an X-ray photoelectron spectrum (XPS). It counts from the clean face's vacuum level, with the substrate's own lines held where they are on the clean face, as spectra are aligned in practice. A measured spectrum counts from the sample's Fermi level, and so lies several eV lower, so it's the distances between the lines here, the substrate's included, that compare with one. A shift is this line less the other, so that a positive one is a higher binding energy. Its initial-state part is the change in the depth of the shell's Kohn–Sham level without a hole, and its final-state part is the rest, which is negative where the hole is better screened. Satellites, multiplets and vibrations are left out.", "method": "Plane-wave PAW DFT in VASP 6.6.1, in r²SCAN, HSE06 and PBEsol, all on that one structure, with a cutoff of 450 eV, real-space projectors, Gaussian smearing of 0.05 eV, the Γ point, and the Coulomb kernel cut off across the vacuum. The PAW files are H, O, Hf_sv_GW and N_GW. Each energy is the difference of two self-consistent total energies, with and without the hole (ΔSCF). The hole is spherical and has no spin, and the rest of the core is frozen. The runs have no spin. The electron leaves the slab. Our own classical correction turns the thin slab, with a hole in every cell, into a thick solid with one hole. It treats the hole as a charge in a layered dielectric (after Komsa and Pasquarello, Phys. Rev. Lett. 110, 095505, 2013), whose permittivity is the slab's own answer to a field in r²SCAN. With a hole the bands' fillings are held, with few or no empty bands, so VASP's warnings of too few bands and of their order are expected. The energy is minimised until a step gains under 3 meV, or for at most 16 steps (twice, if those still gain over 30), in PBEsol from the ground state's orbitals, and then in each other functional from the last one's. That aims at the state which grows out of the ground state, though where the hole pulls an empty level down, electrons can drift into it. Charges are Bader's, from critic2, and count the hole's own. They're only a rough guide to a shift, since a hole makes its atom's basin swell, and the border between two atoms of one element moves easily. So a species' gain of Bader electrons overstates what the hole draws from the slab, most of all where its atom is bonded to the surface. A bond here is a distance within about 0.4 Å of the sum of two covalent radii.", "scale": "The calculation gives only differences, so each functional is made to match one measured line of each element, which no shift depends on: N 1s at 405.52 eV in NH3 gas (as given by Jana and Herbert, 2023); Hf 4f7/2 at 14.2 eV from the Fermi level in hafnium (as given by the X-Ray Data Booklet), with HSE06 made to match r²SCAN on HfCl4 gas instead; O 1s at 539.9 eV in H2O gas (as given by Ozaki et al., 2016). ", "known_errors": "Our lab check was on OH, water and small molecules on oxides, half of them on TiO₂. r²SCAN missed 14 measured shifts between two lines of one element in one sample by 0.30 eV on average, or 11% of their mean size (HSE06 by 0.31 eV and PBEsol by 0.29 eV), and by 1.1 at most, and had the right sign in 14 of the 14 of 0.2 eV or more. It missed 4 distances between lines of unlike elements by 0.34 eV on average, or 0.16% (HSE06 by 0.26 eV and PBEsol by 0.53 eV), and by 0.5 at most. That met our own marks. It had no case like this one, with such a species on this sort of substrate, so these values' errors may be larger. A transition metal's own line in a compound is less sure: r²SCAN missed 6 measured shifts of Ti, Cr, Fe and Co between gases by 0.45 eV on average, or 18% (HSE06 by 0.30 eV). The scale of Hf is set in a metallic crystal, and carries over to other materials less well. On such scales r²SCAN's binding energies of gases were off from measurements by -0.1 to +0.1 eV for Sn, -1.2 to -0.3 eV for Ti, -1.1 to -0.3 eV for Cr, +0.3 to +0.4 eV for Fe and +0.2 to +0.9 eV for Co (at most 0.3%), and no other element was tested. A distance between such a line and another element's has that error too, and shifts between like compounds should be surer. On the molecules by which we chose the PAW files, r²SCAN's shifts differed on average from those of all-electron PySCF, whose whole core relaxes, by 0.04 eV for N (1%; 8 molecules; 0.02 eV in the final-state part alone), 0.04 eV for Hf (2%; 3 molecules; 0.25 eV in the final-state part alone) and 0.03 eV for O (2%; 8 molecules; 0.05 eV in the final-state part alone). In tests on a few insulators and semiconductors, a line moved by 0.03 eV on average and 0.16 at most with the holes twice as far apart, at the same coverage (21 holes, in PBEsol); by 0.03 eV on average and 0.10 at most with a thicker slab (9 holes, in PBEsol); by 0.01 eV on average and 0.08 at most with a finer k-mesh (15 holes, in PBEsol); by 0.03 eV on average and 0.13 at most with a cutoff of 600 eV and exact projectors (9 holes, in r²SCAN). Between our thin slabs of one compound, the distance of the substrate's own lines from each other varies by up to about 0.4 eV (0.7 in SrTiO₃). No shift of a surface species from a free molecule was checked against measurements, and such a one also has the error of the face's vacuum level. The lines are for this coverage, and include the field of the species in the other cells. In three PBEsol tests outside metals, a quarter of the coverage moved a line by 0.14 to 0.37 eV, or 14 to 27% of the species' change to the vacuum level. A line also depends on its structure: bonds 0.02 Å shorter moved one molecule's Hf 4f by 0.22 eV.", "substrate": {"about": "Its own lines are of a hole on one atom near the clean slab's middle, which is only 5 Å under its outermost atoms, moved by their initial-state shifts to the mean of that element's atoms there.", "binding_energy_eV": {"Hf 4f7/2": {"r²SCAN": 21.33, "HSE06": 21.31, "PBEsol": 20.97}, "O 1s": {"r²SCAN": 535.2, "HSE06": 535.2, "PBEsol": 535.35}}, "standard_deviation_of_those_atoms'_levels_in_r²SCAN_eV": {"Hf": 0.05, "O": 0.21}, "electronic_permittivity_in_the_slab's_middle_in_r²SCAN": 4.5, "change_of_the_vacuum_level_from_the_clean_face's_in_r²SCAN_eV": -0.47}, "lines": [{"line": "N 1s", "atom": "N1", "which_is": "N in NH3, bonded to 3 H, and to Hf of the surface", "atoms_like_it_with_itself": 1, "bond_lengths_ang": {"H": [1.01, 1.02, 1.03], "surface Hf": [2.35]}, "hydrogen_bonds": ["donated to O, 1.91 Å from the H"], "height_over_the_clean_face's_outermost_heavy_atom_ang": 0.5, "binding_energy_eV": {"r²SCAN": 405.07, "HSE06": 405.12, "PBEsol": 404.99}, "shifts": [{"from": "free NH3's N bonded to 3 H", "eV": {"r²SCAN": -0.45, "HSE06": -0.4, "PBEsol": -0.53}, "initial-state_part_in_r²SCAN_eV": 1.49, "final-state_part_in_r²SCAN_eV": -1.94}], "in_r²SCAN": {"bader_charge_without_and_with_the_hole_e": [-1.34, -1.31], "species'_gain_of_bader_electrons_with_the_hole": 0.18, "correction_for_the_hole's_images_already_included_eV": 2.55}}, {"line": "Hf 4f7/2", "atom": "Hf2", "which_is": "surface Hf bonded to 6 O, and to N of the species", "atoms_like_it_with_itself": 1, "bond_lengths_ang": {"O": [2.07, 2.12, 2.14, 2.15, 2.18, 2.24], "species N": [2.35]}, "height_over_the_clean_face's_outermost_heavy_atom_ang": -1.8, "binding_energy_eV": {"r²SCAN": 21.45, "HSE06": 21.44, "PBEsol": 21.09}, "shifts": [{"from": "the substrate's own line", "eV": {"r²SCAN": 0.13, "HSE06": 0.13, "PBEsol": 0.12}, "initial-state_part_in_r²SCAN_eV": 0.04, "final-state_part_in_r²SCAN_eV": 0.09}], "in_r²SCAN": {"bader_charge_without_and_with_the_hole_e": [2.65, 2.79], "correction_for_the_hole's_images_already_included_eV": 2.24}}], "agreement_of_the_functionals": {"shifts_whose_sign_they_agree_on": 2, "shifts_whose_sign_they_disagree_on": 0, "their_mean_span": "0.07 eV, or 26% of the shifts' mean size"}, "clean_face's_top_atoms'_binding_energies_in_r²SCAN_eV": ["Hf bonded to 7 O, 1.9 Å deep: 21.28", "Hf bonded to 7 O, 2.2 Å deep: 21.59", "Hf bonded to 6 O, 1.9 Å deep: 21.52"], "structure": {"about": "In Å, with z along the outward normal. The atoms with lines are numbered, and the rest of the species and the slab's nearest atoms follow.", "cell_ang": [[11.87, 0.0, 0.0], [-4.945, 11.033, 0.0], [0.0, 0.0, 22.0]], "atoms": ["N1 0.00 0.00 0.00", "Hf2 -0.57 0.02 -2.28", "H 0.35 0.93 0.24", "H -0.73 -0.26 0.66", "H 0.79 -0.66 0.10", "O 2.26 -1.74 -0.45", "O -0.51 -0.21 -4.33", "O 1.47 0.60 -2.28", "O -1.82 -1.59 -1.62", "O 0.55 -1.80 -2.43", "O -1.00 2.10 -1.80", "O -2.62 0.46 -3.08", "H 3.08 -1.79 0.04", "H -2.55 1.83 0.07", "O 1.62 3.18 -1.10", "H 1.49 -3.42 -0.70", "Hf 2.54 -1.25 -2.44", "Hf -2.27 0.59 -5.19", "Hf -3.58 -1.52 -2.70", "Hf -0.71 -3.40 -2.18", "Hf -3.07 2.43 -2.41", "O -3.35 1.83 -0.47"]}, "run_times": ["the ground state of a slab in VASP, in PBEsol and then r²SCAN and then HSE06, with its answer to a field (130 atoms): 3,692 s on 16 vCPUs (AMD EPYC).", "a core hole of a slab in VASP, in PBEsol and then r²SCAN and then HSE06, 2 runs (130 atoms): 2,079 to 2,225 s each on 16 vCPUs (AMD EPYC)."]}